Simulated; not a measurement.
{"formula": "Sr2IrNbO6", "space_group": "C2/m", "property": "Seebeck coefficient against doping and temperature", "of": {"carriers": "holes"}, "method": {"name": "Boltzmann equation at a constant relaxation time, on HSE06's bands with spin–orbit coupling, as our own script fitted them to its levels and r²SCAN's", "program": "The DFT code and BoltzTraP2 26.3.1", "known_error": "In our only tests with gaps over 1 eV in r²SCAN, on three oxides and TiCoSb, whose gaps reach 2.2 eV, it fell short of all 14 measured coefficients, typically by a third."}, "notes": ["BoltzTraP2 interpolated the bands from 592 k-points that symmetry leaves distinct, and misses further points near the edges by about 1 meV.", "Each mass is that of one parabolic band with as many holes and the same conductivity or Seebeck coefficient.", "The values without an axis are for grains of all orientations side by side. In so low a symmetry the axes are the conductivity's principal ones, which are found anew at each doping and temperature.", "While one sign of carrier conducts, the coefficient depends on how the relaxation time changes with energy, and not on its length. The second set of values has scattering in proportion to the density of states, which in doped crystals missed measurements by more, nearly always falling short, and sometimes had the wrong sign.", "Doping only moves the Fermi level in the static crystal's bands, which is crude at 10²¹ per cm³. Phonon drag and polarons are left out, and whether the crystal can be so doped or so heated isn't calculated.", "The remaining notes are on the crystal's structure and ground state.", "In our tests on compounds of Rh, Ir, Pd, Pt or Au with oxygen or a halogen, the gap in r²SCAN was typically 30 to 50% narrower than HSE06's, which may itself be too wide.", "With spin–orbit coupling a gap in r²SCAN is usually too narrow, so it needn't be nearer the real one than the gap without."], "caution": "Some of these results are doubtful; see the notes after them.", "structure": {"cell": {"a": 9.752, "b": 5.603, "c": 5.676, "beta": 125.58}, "sites": [["Sr", "4i", 0.2512, 0, 0.7482], ["Ir", "2a", 0, 0, 0], ["Nb", "2d", 0, 0.5, 0.5], ["O", "4i", 0.2538, 0, 0.1992], ["O", "8j", 0.0286, 0.2524, 0.2833]], "relaxed_in": "r²SCAN", "starting_structure": "a calculated one, made by putting other elements into a structure from the Materials Project or the Crystallography Open Database and relaxing it with the learned potential PET-OMat"}, "values": {"net_doping_per_cm3": [1e+18, 1e+19, 1e+20, 1e+21], "seebeck_coefficient_microvolt_per_K": {"300 K": [725, 527, 331, 149], "600 K": [800, 601, 403, 208], "900 K": [831, 633, 434, 236]}, "seebeck_coefficient_with_scattering_by_density_of_states_microvolt_per_K": {"300 K": [660, 463, 270, 114], "600 K": [779, 581, 385, 204], "900 K": [844, 646, 448, 258]}, "seebeck_coefficient_by_axis_microvolt_per_K": {"best conducting": {"300 K": [720, 521, 325, 144], "600 K": [796, 598, 400, 205], "900 K": [828, 630, 432, 234]}, "second": {"300 K": [721, 523, 327, 146], "600 K": [794, 596, 398, 202], "900 K": [826, 628, 430, 232]}, "third": {"300 K": [740, 542, 346, 161], "600 K": [812, 614, 415, 219], "900 K": [841, 642, 444, 244]}}, "conductivity_over_relaxation_time_1e18_per_ohm_m_s": {"300 K": [0.0098, 0.098, 0.97, 9.1], "600 K": [0.0085, 0.085, 0.85, 8.1], "900 K": [0.0077, 0.077, 0.77, 7.5]}, "conductivity_over_relaxation_time_by_axis_1e18_per_ohm_m_s": {"best conducting": {"300 K": [0.011, 0.11, 1.1, 10], "600 K": [0.0092, 0.092, 0.91, 8.7], "900 K": [0.0082, 0.082, 0.82, 7.9]}, "second": {"300 K": [0.011, 0.11, 1.1, 9.9], "600 K": [0.0091, 0.091, 0.91, 8.6], "900 K": [0.0081, 0.081, 0.81, 7.8]}, "third": {"300 K": [0.0074, 0.074, 0.75, 7.4], "600 K": [0.0072, 0.072, 0.72, 7.1], "900 K": [0.0069, 0.069, 0.69, 6.8]}}, "fermi_level_below_the_valence_band_top_eV": {"300 K": [-0.15, -0.09, -0.03, 0.05], "600 K": [-0.36, -0.24, -0.12, 0.01], "900 K": [-0.59, -0.41, -0.23, -0.04]}, "conductivity_mass_in_electron_masses": {"300 K": [2.9, 2.9, 2.9, 3.1], "600 K": [3.3, 3.3, 3.3, 3.5], "900 K": [3.6, 3.6, 3.7, 3.8]}, "seebeck_mass_in_electron_masses": {"300 K": [6.0, 6.0, 6.1, 6.1], "600 K": [5.4, 5.4, 5.3, 5.1], "900 K": [4.6, 4.6, 4.5, 4.4]}, "highest_power_factor_over_relaxation_time_1e10_W_per_m_K2_s": {"300 K": 20, "600 K": 35, "900 K": 42}, "doping_at_that_power_factor_per_cm3": {"300 K": 9e+20, "600 K": 1e+21, "900 K": 1e+21}, "seebeck_coefficient_at_that_power_factor_microvolt_per_K": {"300 K": 155, "600 K": 208, "900 K": 236}, "gap_of_these_bands_eV": 2.55}, "ground_state": {"method": "r²SCAN", "program": "dft", "energy_above_hull_meV_per_atom": 4, "magnetic_order": "none"}, "notes_on_the_results": {"notes": ["The bands are r²SCAN's, corrected by a fit to HSE06's own levels at 58 k-points. Near the edges the fit misses a point that is left out of it by about 3 meV, on average.", "The bands have a gap of 2.55 eV, against a gap of 1.45 eV in r²SCAN with spin–orbit coupling.", "Within 0.3 eV of their top, the valence bands have maxima at the zone-boundary point k = (0.5, 0.5, −0.5) (2 valleys) and at the zone-boundary point k = (1, 0, 0) (one valley, 0.02 eV lower). Here k is in the reciprocal axes of the conventional cell. Valleys with a barrier of under 15 meV between them count as one.", "The highest power factor is sought among the dopings of 10¹⁷ to 10²¹ per cm³ that give the coefficient the carriers' own sign, and leave the Fermi level within 0.5 eV of the gap. At 600 and 900 K it is still rising at one of those limits."]}, "run_times": {"this_property": ["r²SCAN+SOC single point with band energies, 8 runs (10 atoms, 4×4×4 k-mesh): from 8 s (bands at 10 k-points) to 27 s (bands at 148 k-points) on 16 vCPUs (AMD EPYC), summing to 2.3 min.", "Gaussian-process model of a hybrid's correction to the bands, 3 runs: 2 to 3 s each on 4 vCPUs (AMD EPYC), summing to 7 s.", "HSE06+SOC single point with band energies, 2 runs (10 atoms, 3×3×3 k-mesh, light settings): 52 s (bands at 20 k-points) and 54 s (bands at 28 k-points) on 16 vCPUs (AMD EPYC).", "BoltzTraP2, band interpolation and Boltzmann transport (10 atoms, 7 bands, 592 irreducible k-points): 8 s on 4 vCPUs (AMD EPYC).", "BoltzTraP2, band interpolation and search for valleys (10 atoms, 7 bands, 592 irreducible k-points): 7 s on 4 vCPUs (AMD EPYC).", "Together these used 67 vCPU-minutes."]}}